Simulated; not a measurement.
{"formula": "Hf2RhAu3", "space_group": "P4mm", "property": "electron–phonon coupling and superconductivity", "method": {"name": "Harmonic phonons and their coupling to the electrons by linear response in r²SCAN, without spin–orbit coupling, and then the isotropic Eliashberg equations, with an assumed μ* of 0.13, the conventional value (arXiv:cond-mat/9604124), which we take at the phonons' root mean square energy", "program": "dft", "known_error": "In our tests on 39 superconductors it gave 0.3 to 5.5 times the measured transition temperature, and typically 1.3 times, on 20 its λ was typically 1.5 times the value inferred from experiment, and a few metals that hardly superconduct, or don't, got transitions of up to 12 K."}, "notes": ["The mesh of phonons stands for a supercell 13 Å wide. The electrons' smearing of 0.4 eV, with which the phonons were calculated, can hide a weak charge-density wave. For the sums over the Fermi surface, the phonons and their coupling were interpolated onto a much denser mesh.", "Spin–orbit coupling is left out, which may matter with Au.", "Our own script gets the gap at 0 K, which is Δ and not 2Δ, from the isotropic transition by Mitrović's fit, the coherence length from that gap, and the penetration depth from λ and the plasma energy, as means over directions for a crystal without defects."], "structure": {"cell": {"a": 3.504, "c": 8.684}, "sites": [["Hf", "1a", 0, 0, 0], ["Hf", "1b", 0.5, 0.5, 0.4803], ["Rh", "1a", 0, 0, 0.331], ["Au", "1a", 0, 0, 0.6572], ["Au", "1b", 0.5, 0.5, 0.1583], ["Au", "1b", 0.5, 0.5, 0.8291]], "relaxed_in": "r²SCAN", "starting_structure": "a calculated one from the Open Quantum Materials Database"}, "values": {"electron_phonon_coupling_lambda": 0.6, "lambda_by_the_element_that_moves": {"Hf": 0.15, "Rh": 0.15, "Au": 0.31}, "three_lowest_branches_share_of_lambda_percent": 57, "most_strongly_coupled_share_of_the_zone_that_gives_half_of_lambda_percent": 29, "superconducting_temperature_K": 1.1, "superconducting_temperature_at_other_mu_star_K": {"0.10": 1.7, "0.16": 0.69}, "superconducting_temperature_anisotropic_K": 1.7, "superconducting_temperature_by_mcmillans_formula_K": 1.3, "superconducting_temperature_by_allen_and_dynes_formula_K": 1.4, "superconducting_gap_meV": 0.17, "gap_spread_percent": 130, "london_penetration_depth_nm": 74, "coherence_length_nm": 320, "sommerfeld_coefficient_with_phonon_enhancement_mJ_per_K2_per_mol_of_formula_units": 10, "states_of_both_spins_at_fermi_level_per_eV_per_atom": 0.44, "plasma_energy_eV": 3.4, "root_mean_square_fermi_speed_1e6_m_per_s": 0.42, "coupling_weighted_logarithmic_mean_phonon_energy_meV": 6.9, "coupling_weighted_root_mean_square_phonon_energy_meV": 9.8, "lambda_times_mean_square_phonon_energy_meV2": 58, "phonon_energy_below_which_half_of_lambda_lies_meV": 7.2, "highest_phonon_energy_meV": 23}, "ground_state": {"method": "r²SCAN", "program": "dft", "energy_above_hull_meV_per_atom": 0, "magnetic_order": "none"}, "notes_on_the_results": {"notes": ["The anisotropic transition temperature is from equations that let the gap vary over the Fermi surface, and follow the density of states away from the Fermi level. At a quarter of that temperature, the middle 90% of the states at the Fermi level have gaps of 0.05 to 0.32 meV, a spread of 134% of their mean.", "With an eighth of the points on the mesh for the Fermi surface, λ comes out within 1%, and the transition within 0.1 K. The full mesh's density of states is within 3% of the converged one. The phonons' own mesh wasn't refined. At q = (0, 0, 0.5), q = (0.5, 0, 0.5) and q = (0.5, 0.5, 0.5) in the reciprocal axes of the cell that is given, where a distortion would double the primitive cell, the phonons are merely interpolated, so an instability there could be missed."]}, "run_times": {"this_property": ["r²SCAN single point, 2 runs (6 atoms): 5 s (100 k-points) and 24 s (784 k-points) on 4 vCPUs.", "r²SCAN relaxation (6 atoms, 384 k-points, 4 steps): 19 s on 4 vCPUs (Intel Xeon 6975P-C).", "r²SCAN DFPT electron–phonon coupling with its ground state, Boltzmann resistivity and Eliashberg equations (6 atoms, 432 k-points, 16-point q-mesh, 8,192-point fine k- and q-mesh): 33 min on 60 vCPUs (Intel Xeon).", "Together these used 34 vCPU-hours."]}}